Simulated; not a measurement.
{"formula": "YOF", "space_group": "R-3m", "property": "a dopant's or impurity's charge states, levels and formation energy", "of": {"defect": "interstitial Cu"}, "series": ["Guests between the atoms in YOF (R-3m)", "Cu between the atoms in different crystals"], "results": {"r²SCAN": {"method": {"name": "r²SCAN supercell at one k-point, searched from several starting structures in PBEsol, corrected for its size, and set against HSE06's band edges, with the energies of the states that are stable or nearly so from a larger supercell of 132 atoms", "program": "VASP 6.6.1 for the supercells and the alignment of the band edges, and our DFT code for the host's permittivities, gap in HSE06 and competing phases, with our own scripts for the search, the relaxations and the size correction", "known_error": "As it's run here, against 10 measured levels of interstitials (all in Si or Ge), this method was 0.08 eV off on average, or 7% of the gap (18% at worst), where guessing mid-gap is 27% off. Any that it didn't find in the gap (2) count as at its edge. That passed our mark. The tests of the method as it's run here weren't blind: the calculation, and our rules for which values count, were refined after results on those cases had been seen, though nothing was fitted to them. Formation energies were checked only for 8 interstitial 3d metals in Si, and were 0.43 eV (16%) from measured ones on average, and mostly too low.", "formation_energies": "They are VASP's, all lowered by 0.03 eV, which is our DFT code's difference from it on single points at a charge of +1, each with its own elements. That is because VASP's PAW files here are lighter. At a charge of +3 the shifted energy still lies about 0.14 eV above our DFT code's."}, "values": {"host_band_gap_in_HSE06_eV": 6.64, "stable_charges": [3, 2, 1, -1], "further_charges_may_be_stable": true, "transition_levels": [{"charges": "+3/+2", "above_valence_band_eV": 0.58, "below_conduction_band_eV": 6.06}, {"charges": "+2/+1", "above_valence_band_eV": 1.63, "below_conduction_band_eV": 5.01}, {"charges": "+1/-1", "above_valence_band_eV": 5.34, "below_conduction_band_eV": 1.3}], "formation_energy_with_fermi_level_at_valence_band_top_eV": {"+3": -2.41, "+2": -1.83, "+1": -0.21, "0": 5.4, "-1": 10.47}, "formation_energy_with_fermi_level_in_mid_gap_eV": 3.11, "growth_for_these_energies": {"favours_the_defect": "most", "chemical_potentials_from_elements_at_0_K_eV": {"Cu": 0.0}, "in_equilibrium_with": ["elemental Cu"]}, "unpaired_electrons": {"+3": 0, "+2": 1, "+1": 0, "-1": 0}, "capture_of_a_carrier": {"charge_before": 2, "captures": "electron", "zero_phonon_line_eV": 5.01, "relaxation_energy_eV": 1.17, "mean_phonon_energy_meV": 57, "huang_rhys_factor": 20.5, "classical_barrier_to_nonradiative_capture_eV": 3.16, "emission_peak_if_radiative_eV": 3.84, "emission_width_at_300_K_eV": 0.68}}, "bader_charges": {"method": "Bader's partition of r²SCAN's density in our DFT code, on VASP's structures and spins, in units of e. They are usually much smaller than formal charges.", "by_the_cell's_charge": {"+3": {"guest": 1.14, "nearest_neighbours": [{"element": "O", "count": 4, "mean_charge": -1.22, "in_the_perfect_crystal": -1.44}]}, "+2": {"guest": 1.16, "nearest_neighbours": [{"element": "O", "count": 2, "mean_charge": -1.33, "in_the_perfect_crystal": -1.44}, {"element": "F", "count": 3, "mean_charge": -0.83, "in_the_perfect_crystal": -0.85}]}, "+1": {"guest": 0.68, "nearest_neighbours": [{"element": "O", "count": 2, "mean_charge": -1.39, "in_the_perfect_crystal": -1.44}]}, "−1": {"guest": -0.27, "nearest_neighbours": [{"element": "Y", "count": 6, "mean_charge": 2.21, "in_the_perfect_crystal": 2.29}, {"element": "O", "count": 6, "mean_charge": -1.43, "in_the_perfect_crystal": -1.44}, {"element": "F", "count": 2, "mean_charge": -0.85, "in_the_perfect_crystal": -0.85}]}}}, "second_code": {"method": "Our DFT code repeated the stable states in r²SCAN as single points on VASP's structures and spins, with its own PAW files and its own energies of the elements. It then searched each for a lower electronic state, with the spin free and the atoms held. The structures, the band edges, any change in a larger supercell and any hydrogen-like estimate are taken from the first calculation, so those aren't checked.", "levels_above_valence_band": {"(+3/+2)": {"VASP_eV": 0.58, "dft_eV": 0.64, "difference_as_percent_of_the_gap": 1.0}, "(+2/+1)": {"VASP_eV": 1.63, "dft_eV": 1.69, "difference_as_percent_of_the_gap": 1.0}, "(+1/−1)": {"VASP_eV": 5.34, "dft_eV": 5.35, "difference_as_percent_of_the_gap": 0.2}}, "formation_energy_from_the_elements_in_mid_gap": {"VASP_eV": 3.14, "dft_eV": 3.11, "difference_as_percent": -0.8}, "search_by_charge": {"+3": "It found no state more than 0.05 eV lower.", "+2": "It found no state more than 0.05 eV lower.", "+1": "It found no state more than 0.05 eV lower.", "−1": "It found no state more than 0.05 eV lower."}}, "g0w0": {"method": "Our DFT code ran G₀W₀ from r²SCAN, without spin–orbit coupling, on the host's own cell, with a k-mesh of 8×8×4, and on the defect's closed shells, with the supercell's 66 sites and one k-point. A closed shell's quasiparticle gives the level with the atoms held, and our own code corrects that for the cell's size, taking its charge as a point. VASP's energy of the relaxation that follows is added where an electron leaves, and subtracted where one arrives. A level that takes several electrons at once is the mean of its steps. These levels weren't converged in the cell's size or checked against measurements, and a d or f level can depend strongly on the functional from which G₀W₀ starts.", "host's_gap_eV": 7.62, "levels": {"(+3/+2)": {"r²SCAN's_level_as_percent_of_HSE06's_gap": 9, "G₀W₀'s_level_above_its_valence_band_eV": 0.77, "as_percent_of_its_gap": 10, "steps": [{"from_charge": 3, "to_charge": 2, "G₀W₀'s_level_with_the_atoms_held_eV": 2.26, "r²SCAN's_relaxation_energy_eV": 1.62, "change_in_a_larger_supercell_eV": 0.13}]}, "(+2/+1)": {"r²SCAN's_level_as_percent_of_HSE06's_gap": 24, "G₀W₀'s_level_above_its_valence_band_eV": 2.17, "as_percent_of_its_gap": 28, "steps": [{"from_charge": 1, "to_charge": 2, "G₀W₀'s_level_with_the_atoms_held_eV": 1.07, "r²SCAN's_relaxation_energy_eV": 1.1, "change_in_a_larger_supercell_eV": -0.01}]}}}}, "HSE06": {"method": {"name": "HSE06 supercell at one k-point, with the atoms relaxed from where r²SCAN left them after a search in PBEsol, and also from where the other hybrid did, and corrected for its size, with r²SCAN's changes of energy in a larger supercell of 132 atoms", "program": "Our DFT code, after the semilocal runs in VASP 6.6.1, with our own scripts for the search, the relaxations and the size correction", "known_error": "As it's run here, against 9 measured levels of interstitials (all in Si or Ge), this method was 0.13 eV off on average, or 12% of the gap (28% at worst), where guessing mid-gap is 26% off. Any that it didn't find in the gap (2) count as at its edge. That missed our pass mark, since it lacked over a fifth of the levels. It gave no value for 1 more. The tests of the method as it's run here weren't blind: the calculation, and our rules for which values count, were refined after results on those cases had been seen, though nothing was fitted to them."}, "values": {"host_band_gap_eV": 6.64, "stable_charges": [3, 2, 1, -1], "transition_levels": [{"charges": "+3/+2", "above_valence_band_eV": 0.35, "below_conduction_band_eV": 6.29}, {"charges": "+2/+1", "above_valence_band_eV": 1.7, "below_conduction_band_eV": 4.94}, {"charges": "+1/-1", "above_valence_band_eV": 5.49, "below_conduction_band_eV": 1.15}], "capture_of_a_carrier": {"charge_before": 2, "captures": "electron", "zero_phonon_line_eV": 4.94, "relaxation_energy_eV": 1.27, "mean_phonon_energy_meV": 58, "huang_rhys_factor": 21.9, "classical_barrier_to_nonradiative_capture_eV": 2.64, "emission_peak_if_radiative_eV": 3.67, "emission_width_at_300_K_eV": 0.71}}}, "DD-RSH-CAM": {"method": {"name": "DD-RSH-CAM supercell at one k-point, with the atoms relaxed from where r²SCAN left them after a search in PBEsol, and also from where the other hybrid did, and corrected for its size, with r²SCAN's changes of energy in a larger supercell of 132 atoms", "program": "Our DFT code, after the semilocal runs in VASP 6.6.1, with our own scripts for the search, the relaxations and the size correction", "known_error": "As it's run here, against 9 measured levels of interstitials (all in Si or Ge), this method was 0.23 eV off on average, or 20% of the gap (54% at worst), and mostly too high, where guessing mid-gap is 26% off. Any that it didn't find in the gap (2) count as at its edge. That missed our pass mark, since it lacked over a fifth of the levels. It gave no value for 1 more. The tests of the method as it's run here weren't blind: the calculation, and our rules for which values count, were refined after results on those cases had been seen, though nothing was fitted to them."}, "values": {"host_band_gap_eV": 8.52, "stable_charges": [3, 2, 1, -1], "further_charges_may_be_stable": true, "transition_levels": [{"charges": "+3/+2", "above_valence_band_eV": 1.07, "below_conduction_band_eV": 7.45}, {"charges": "+2/+1", "above_valence_band_eV": 3.86, "below_conduction_band_eV": 4.67}, {"charges": "+1/-1", "above_valence_band_eV": 6.99, "below_conduction_band_eV": 1.54}], "capture_of_a_carrier": {"charge_before": 2, "captures": "electron", "zero_phonon_line_eV": 4.67, "relaxation_energy_eV": 1.51, "mean_phonon_energy_meV": 60, "huang_rhys_factor": 25.3, "classical_barrier_to_nonradiative_capture_eV": 1.64, "emission_peak_if_radiative_eV": 3.15, "emission_width_at_300_K_eV": 0.78}}}}, "agreement": "The functionals r²SCAN, HSE06 and DD-RSH-CAM agree that this defect can turn positive (a donor level) or negative (an acceptor level), and that it is stable at a charge of +3, +2, +1 and −1. A level counts here however deep it is, and needn't dope the crystal. Further charges may be stable in r²SCAN and DD-RSH-CAM. Of the levels that can be compared, (+2/+1) differs most: r²SCAN, HSE06 and DD-RSH-CAM put it 25%, 26% and 45% of the way up their gaps, and differ by 20% of the gap. These results aren't independent: the hybrids start from r²SCAN's structures and spins, or from each other's, and try no other charge, and r²SCAN takes HSE06's band edges. At a charge of +3 their spins differ, with a net moment of 0 μB in r²SCAN, 0 μB in HSE06 and 2 μB in DD-RSH-CAM.", "formation_energy_from_the_elements_in_mid_gap": {"about": "The guest comes from its element at 0 K, and any atom that it replaces returns to its own, so no compound limits their chemical potentials. The Fermi level is in the middle of HSE06's gap, and each method has its own lowest charge there. The elements have r²SCAN's structures and magnetic orders in each method, but for weak moments and moves worth under 0.05 eV, and any change that r²SCAN found in a larger supercell is added in each. Unless it's noted otherwise, the r²SCAN and rev-vdW-DF2 values are VASP's, shifted by our DFT code's difference from it on single points in r²SCAN. The HSE06 value comes from the same code and supercells as its levels, with no dispersion forces. The rev-vdW-DF2 value comes from single points in VASP on r²SCAN's structures and spins, at each charge within 0.5 eV of the lowest in r²SCAN. HSE06's and rev-vdW-DF2's formation energies haven't been checked against measurements.", "r²SCAN": {"program": "VASP, shifted towards our DFT code", "charge": 1, "energy_eV": 3.11}, "HSE06": {"program": "our DFT code", "charge": 1, "energy_eV": 2.94, "by_charge_with_fermi_level_at_valence_band_top_eV": {"+3": -2.42, "+2": -2.07, "+1": -0.37, "−1": 10.61}}, "rev-vdW-DF2": {"program": "VASP, shifted towards our DFT code", "charge": 1, "energy_eV": 3.2}, "agreement": {"on_the_sign": "they agree", "spread_eV": 0.26, "spread_as_percent_of_the_mean_size": 8}}, "explaining_quantities": {"about": "These are for the first supercell, and the charges that came out stable, except those whose energy is only an estimate. Each functional relaxes from the last one's structure, and stops once it's predicted to gain under 8 meV more (16 in r²SCAN, after its first step), so distances may be a few hundredths of an Å off its own minimum, or still the last one's. One k-point can split bonds that should be equal, by as much as 6% for a soft centre in a narrow gap, and so a splitting of that size doesn't show a real distortion. A guest's move off its site may be false too. Orbitals are Kohn–Sham ones at the supercell's one k-point, which misses the band edges, and count from that functional's own valence-band top with no correction for the cell's charge, so they aren't transition levels. The nearest atoms needn't all be bonded.", "host_band_edges_on_r²SCAN's_structure_with_the_mean_potentials_aligned": {"r²SCAN": {"valence_band_top_eV": 0.0, "conduction_band_bottom_eV": 5.5}, "HSE06": {"valence_band_top_eV": -0.74, "conduction_band_bottom_eV": 5.89}}, "host_static_permittivity_in_r²SCAN_principal_values": [11.8, 12.6, 12.6], "r²SCAN": {"moments_and_shares": "within VASP's atomic spheres", "by_charge": {"+3": {"nearest_atoms_Å": {"O": [1.91, 1.91, 1.91, 1.92]}, "largest_move_of_a_host_atom_Å": 0.46, "the_cell's_moment_μB": 0, "highest_filled_orbital": {"eV": 0.03, "percent_on_the_guest": 17}, "lowest_empty_orbital": {"eV": 1.09, "percent_on_the_guest": 42}}, "+2": {"nearest_atoms_Å": {"O": [1.89, 1.9], "F": [2.29, 2.3, 2.31, 2.32, 2.34, 2.34]}, "largest_move_of_a_host_atom_Å": 0.4, "the_cell's_moment_μB": 1, "moment_on_the_guest_μB": 0.63, "highest_filled_orbital": {"eV": -0.08, "percent_on_the_guest": 1}, "lowest_empty_orbital": {"eV": 1.01, "percent_on_the_guest": 68}}, "+1": {"no_atom_moved_in_this_functional": true, "nearest_atoms_Å": {"O": [1.94, 1.95], "F": [2.4, 2.41, 2.41, 2.42]}, "largest_move_of_a_host_atom_Å": 0.36, "the_cell's_moment_μB": 0, "highest_filled_orbital": {"eV": 1.58, "percent_on_the_guest": 79}, "lowest_empty_orbital": {"eV": 5.52, "percent_on_the_guest": 1}}, "-1": {"no_atom_moved_in_this_functional": true, "nearest_atoms_Å": {"O": [2.41, 2.49, 2.49, 2.51, 2.51, 2.57], "F": [2.54], "Y": [2.6, 2.61, 2.61, 2.63, 2.65]}, "largest_move_of_a_host_atom_Å": 0.16, "the_cell's_moment_μB": 0, "highest_filled_orbital": {"eV": 3.64, "percent_on_the_guest": 30}, "lowest_empty_orbital": {"eV": 5.7, "percent_on_the_guest": 1}}}}, "HSE06": {"moments_and_shares": "Hirshfeld's and Voronoi's, in our DFT code", "by_charge": {"+3": {"nearest_atoms_Å": {"O": [1.88, 1.88, 1.89, 1.89]}, "largest_move_of_a_host_atom_Å": 0.49, "the_cell's_moment_μB": 0, "highest_filled_orbital": {"eV": -0.02, "percent_on_the_guest": 7}, "lowest_empty_orbital": {"eV": 2.6, "percent_on_the_guest": 39}}, "+2": {"nearest_atoms_Å": {"O": [1.89, 1.89], "F": [2.29, 2.3, 2.31, 2.31, 2.33, 2.34]}, "largest_move_of_a_host_atom_Å": 0.41, "the_cell's_moment_μB": 1, "moment_on_the_guest_μB": 0.73, "highest_filled_orbital": {"eV": -0.07, "percent_on_the_guest": 0}, "lowest_empty_orbital": {"eV": 2.8, "percent_on_the_guest": 70}}, "+1": {"nearest_atoms_Å": {"O": [1.96, 1.96], "F": [2.4, 2.4, 2.41, 2.42, 2.43, 2.43]}, "largest_move_of_a_host_atom_Å": 0.34, "the_cell's_moment_μB": 0, "highest_filled_orbital": {"eV": 1.29, "percent_on_the_guest": 70}, "lowest_empty_orbital": {"eV": 6.66, "percent_on_the_guest": 1}}, "-1": {"no_atom_moved_in_this_functional": true, "nearest_atoms_Å": {"O": [2.41, 2.49, 2.49, 2.51, 2.51, 2.57], "F": [2.53], "Y": [2.6, 2.6, 2.61, 2.62, 2.64]}, "largest_move_of_a_host_atom_Å": 0.16, "the_cell's_moment_μB": 0, "highest_filled_orbital": {"eV": 4.24, "percent_on_the_guest": 34}, "lowest_empty_orbital": {"eV": 6.83, "percent_on_the_guest": 1}}}}, "DD-RSH-CAM": {"moments_and_shares": "Hirshfeld's and Voronoi's, in our DFT code", "by_charge": {"+3": {"nearest_atoms_Å": {"O": [1.97, 1.98, 2.07, 2.1, 2.4, 2.45]}, "largest_move_of_a_host_atom_Å": 0.43, "the_cell's_moment_μB": 2, "moment_on_the_guest_μB": 0.82, "highest_filled_orbital": {"eV": -0.09, "percent_on_the_guest": 6}, "lowest_empty_orbital": {"eV": 4.77, "percent_on_the_guest": 1}}, "+2": {"nearest_atoms_Å": {"O": [1.88, 1.89], "F": [2.28, 2.29, 2.3, 2.3, 2.32, 2.33]}, "largest_move_of_a_host_atom_Å": 0.42, "the_cell's_moment_μB": 1, "moment_on_the_guest_μB": 0.88, "highest_filled_orbital": {"eV": -0.08, "percent_on_the_guest": 0}, "lowest_empty_orbital": {"eV": 7.27, "percent_on_the_guest": 70}}, "+1": {"nearest_atoms_Å": {"O": [2.03, 2.03], "F": [2.37, 2.37, 2.38, 2.38, 2.4, 2.4]}, "largest_move_of_a_host_atom_Å": 0.28, "the_cell's_moment_μB": 0, "highest_filled_orbital": {"eV": 0.72, "percent_on_the_guest": 58}, "lowest_empty_orbital": {"eV": 8.52, "percent_on_the_guest": 0}}, "-1": {"nearest_atoms_Å": {"O": [2.41, 2.49, 2.5, 2.51, 2.52, 2.58], "F": [2.54], "Y": [2.6, 2.61, 2.61, 2.63, 2.64]}, "largest_move_of_a_host_atom_Å": 0.16, "the_cell's_moment_μB": 0, "highest_filled_orbital": {"eV": 5.01, "percent_on_the_guest": 36}, "lowest_empty_orbital": {"eV": 8.72, "percent_on_the_guest": 1}}}}}, "structure": {"host": {"relaxed_in": "r²SCAN", "relaxed_by": "our DFT code", "cell": {"a": 3.796, "c": 18.899}, "sites": [["Y", "6c", 0, 0, 0.2415], ["O", "6c", 0, 0, 0.1213], ["F", "6c", 0, 0, 0.3695]], "starting_structure": "a measured one from the Crystallography Open Database"}, "defect_in_r²SCAN": {"supercell_vectors_Å": [[7.592, -6.575, 0.0], [-7.592, -2.192, 6.3], [-1.898, -7.671, -6.3]], "the_16_nearest_atoms_from_the_guest_by_charge_Å": {"+3": [["O", 1.54, 0.82, -0.78], ["O", -1.53, -0.83, 0.79], ["O", 0.04, -1.74, -0.79], ["O", -0.03, 1.75, 0.79], ["O", -1.96, 1.16, -0.95], ["O", 1.97, -1.16, 0.94], ["F", 0.14, -0.1, 2.66], ["F", -0.14, 0.09, -2.66], ["Y", -2.01, -1.03, -1.59], ["Y", 2.02, 1.02, 1.59], ["Y", -0.1, 2.26, -1.62], ["Y", 0.11, -2.27, 1.61], ["Y", -2.05, 1.2, 1.52], ["Y", 2.06, -1.21, -1.52], ["O", 0.02, 4.29, -0.79], ["O", -0.01, -4.3, 0.79]], "+2": [["O", -0.01, 0.01, 1.89], ["O", 0.01, -0.01, -1.9], ["F", -1.91, 1.11, -0.61], ["F", 1.91, -1.12, 0.62], ["F", 1.93, 1.11, -0.61], ["F", -1.93, -1.12, 0.62], ["F", -0.01, -2.26, -0.62], ["F", 0.01, 2.26, 0.62], ["Y", -2.01, -1.18, -1.77], ["Y", 0.0, 2.33, -1.77], ["Y", 2.03, -1.17, -1.76], ["Y", 2.02, 1.17, 1.78], ["Y", -2.02, 1.17, 1.77], ["Y", 0.0, -2.34, 1.78], ["O", -3.81, -0.01, -2.29], ["O", 1.91, 3.3, -2.29]], "+1": [["O", -0.01, 0.01, 1.94], ["O", 0.0, -0.01, -1.95], ["F", -2.0, 1.15, -0.64], ["F", 2.0, -1.17, 0.65], ["F", 2.02, 1.15, -0.64], ["F", -2.02, -1.17, 0.65], ["F", -0.01, -2.34, -0.64], ["F", 0.01, 2.35, 0.64], ["Y", 0.0, 2.29, -1.73], ["Y", -1.99, -1.16, -1.73], ["Y", 1.99, -1.16, -1.72], ["Y", 1.99, 1.15, 1.73], ["Y", -1.99, 1.15, 1.73], ["Y", 0.0, -2.3, 1.73], ["O", 1.9, 3.3, -2.29], ["O", -1.89, 3.3, -2.3]], "-1": [["O", 1.95, -1.13, 0.86], ["O", -0.03, 2.34, 0.86], ["O", 1.97, 1.18, -0.97], ["O", -0.04, -2.32, -0.97], ["O", -2.06, -1.15, 0.87], ["F", -0.06, 0.02, 2.54], ["O", -2.07, 1.18, -0.97], ["Y", 1.89, 1.14, 1.37], ["Y", -0.06, -2.22, 1.37], ["Y", 1.86, -1.08, -1.48], ["Y", -1.96, 1.12, 1.35], ["Y", -0.05, 2.2, -1.46], ["Y", -1.94, -1.07, -1.46], ["F", -0.03, 0.01, -2.66], ["F", 1.87, 1.1, 3.76], ["F", -0.05, -2.19, 3.77]]}}}, "notes": {"on all the methods": ["Charges from +3 to −1 were calculated, in a supercell of 66 atoms whose images lie 10.0 Å apart. There, at one mean-value k-point, away from Γ, VASP relaxed 85 defect structures with PBEsol, and then, with r²SCAN, the best at each charge that the defect held. A relaxation stops, often at its first step in the second functional, once it is predicted to gain under 4 meV more in the first or 8 meV in the second (16 after its first step), and that gain is counted. One that runs out of steps may have up to 50 meV left. The size correction (after Kumagai and Oba) uses a static permittivity of 11.8 to 12.6 by axis. Of the structures in PBEsol, 60 began from random places, at charges of +3, +2, +1, 0 and −1. Where PBEsol left other forms near the best there, the lowest few were relaxed in r²SCAN too. Last, seven in PBEsol began from the best structure of a nearby charge. That stage, with its finds carried to nearby charges, lowered the first supercell's own state by 0.06 eV at 0. Since the first supercell's size can decide between close structures, one more of them, at a charge of −1, was relaxed in r²SCAN in a larger one too. No clearly lower state came of that.", "Only its likeliest places and some random ones were calculated, so a lower one may have been missed.", "A guest that takes a host atom's site, and leaves that atom between the others, can count as this defect too, but the search often misses such forms. The values aren't compared with those of the two as separate defects, which may cost less.", "Only the nearest neighbours are listed, so longer bonds may be left out.", "Every value leaves out spin–orbit coupling, which in r²SCAN hardly changes the host's gap.", "The host was relaxed with its symmetry kept. On a coarser k-mesh that both codes took, VASP's gap with the supercell's PAW files differs from our DFT code's in HSE06 by −0.002 eV (+0.0%), and in DD-RSH-CAM by +0.013 eV (+0.2%).", "DD-RSH-CAM's share of exact exchange comes from the electronic permittivity in r²SCAN, and wasn't made self-consistent. Fitted to the screening in the random-phase approximation on r²SCAN's bands, its inverse range is 1.47 Å⁻¹.", "The search can still miss a lower structure. In 91 settled defects of a random sample, twelve further random starting structures at each charge that they held lowered the least energy at some Fermi level by over 0.1 eV in 11, in r²SCAN's first supercell. The median of those falls was 0.4 eV (17% of the gap), and the largest 1.9 eV. Counting unstable charges too, 27 of 424 states fell by over 0.1 eV. This record's values include no such further random structures.", "At a charge of 0, the stage with random starts replaced the search's earlier state, for a gain of under 0.5 eV. That earlier state didn't go on to any larger supercell or hybrid, where it could be the lower. ", "To scale any error here, 0.1 eV is 1.5% of this crystal's gap in HSE06. The tests and other runs of ours that the methods' notes cite mostly used earlier builds of the programs."], "on r²SCAN": ["Aligned by the mean electrostatic potential, HSE06's valence-band top lies 0.74 eV below r²SCAN's, and its conduction-band bottom 0.39 eV above r²SCAN's, whose gap is 5.50 eV with the supercell's settings. Unless it is said below, a deep level stays put while those edges move, so its depth changes by that edge's shift.", "With r²SCAN, VASP also relaxed the states that are stable or nearly so in a larger supercell, of 132 atoms whose images lie 12.8 Å apart, and corrected them likewise. That changed their energies by −0.10 eV at +3, +0.03 eV at +2, +0.02 eV at +1, −0.01 eV at 0 and −0.01 eV at −1. The results include those changes, while the structures and the relaxation that follows a capture are the first cell's. Any other charge takes the change of the nearest one that was repeated. Counting from the valence-band top, the first cell alone gave (+3/+2) at 0.45 eV; (+2/+1) at 1.63 eV; (+1/−1) at 5.36 eV. A still larger cell might move (+3/+2) by up to as much again, either way.", "The level (+1/−1) takes more than one electron at once (negative U), and there the charge 0 lies 0.27 eV higher.", "At a charge of +1, it has 2 O at 1.94 Å. At a charge of +2, with one unpaired electron and 66% of the atoms' spin on one Cu, it has 2 O at 1.90 Å and 3 F at 2.30 Å. At a charge of +3, it has 4 O at 1.91 Å. At a charge of −1, it has 6 O at 2.41 to 2.57 Å, 2 F at 2.54 to 2.66 Å and 6 Y at 2.60 to 2.65 Å.", "At a charge of +2 the defect can capture an electron from the conduction-band bottom, which frees 5.01 eV. The atoms then move, by 1.9 amu^½ Å in mass-weighted distance, and give 1.17 eV to phonons, so the emission peaks at 3.84 eV. Of that relaxation, 0.44 eV is the correction for the cell's size, mostly for the ions' polarisation beyond it. The motion and its forces are only those within the cell. By the forces that set off that motion, the phonons' mean energy is 57 meV, and so the Huang–Rhys factor is 20. That makes the band 0.61 eV wide at half its height in the cold, and 0.68 eV at 300 K. The two states' parabolas cross 3.2 eV up, which is the classical barrier to capture without light. Any error in HSE06's gap passes into these energies. Stiff modes rule the phonons' mean energy, so the Huang–Rhys factor is a lower bound. This isn't the light of a transition within Cu's own d or f shells, which wasn't calculated. The electron is taken from its band's edge, though by this method it first traps itself in this crystal, by perhaps 0.66 eV, which would lower the zero-phonon line by as much. In our tests of an earlier version of this method in GaN, emission peaks were 0.15 to 0.9 eV too low, or 4 to 26% of its gap.", "Where Cu has a partly filled d or f shell, its levels are less sure, since r²SCAN misplaces such a shell.", "With the Fermi level less than 0.92 eV above the valence-band top its energy is below zero, so it would form until it had pushed the Fermi level back.", "The size correction reaches 1.8 eV in the first supercell, so the energy at a charge of +3 is less sure. The level (+3/+2) lies inside r²SCAN's own valence band, and would leave the gap if it moved with that edge to HSE06's. By this method, the last hole at a charge of +3 is bound hardly more deeply, if at all, than one that traps itself in the perfect crystal, which gains 0.97 eV with its self-interaction avoided. So it may belong or pass to the host, and that charge may not be stable. HSE06 often makes so wide a gap too narrow, by a few tenths of an eV or, in the widest, by over 2 eV, so levels may lie further from one edge or both than is given, and one just inside the true gap may be missed. The edges' error also passes into the formation energies of charged states, and of those with a shallow or localised carrier.", "The chemical potentials rest on energies at 0 K in r²SCAN, by our DFT code, of the elements, the host and any competing phases, each relaxed within its symmetry and searched for lower magnetic states in small cells. Those phases were picked from lists of known and predicted crystals by earlier calculations and learned potentials' estimates, so one may have been missed. Unmeasured cells that seem to be only the host with a little of the guest weren't counted.", "No charge more positive than +3 was calculated, though it may reach one, so a level may be missing, and the formation energy too high."], "on HSE06": ["Our DFT code then relaxed the perfect cell and seven of the defect's structures in HSE06, on the same lattice. The perfect cell's atoms moved by up to 0.01 Å, which gained 0.02 eV, and the defect's structures were given the same moves beforehand. The valence-band top and the gap of 6.64 eV are HSE06's by our DFT code for the crystal's own cell, whose atoms were relaxed likewise, but on a k-mesh and with its symmetry kept. That hardly changed the gap.", "At each structure's end our DFT code searched for a lower electronic state, with the net spin free. The atoms were held in that search, so it can miss a state that is lower only once they have moved. For the states that count it found none more than 0.03 eV lower.", "At a charge of +3 the defect was also relaxed from the structure and spin that it has in DD-RSH-CAM, which gave no clearly lower state that it holds tightly.", "With r²SCAN, VASP also relaxed the states that are stable or nearly so in a larger supercell, of 132 atoms whose images lie 12.8 Å apart, and corrected them likewise. That changed their energies by −0.10 eV at +3, +0.03 eV at +2, +0.02 eV at +1, −0.01 eV at 0 and −0.01 eV at −1. HSE06 wasn't run in that cell, and its energies at those charges are given the same changes. A still larger cell might move a level by up to as much again, either way. Any other charge takes the change of the nearest one that was repeated.", "As the Fermi level rises through the gap, the defect's charge goes from +3 to +2, then +1, then −1. (+3/+2) lies 0.35 eV above the valence-band top and 6.29 eV below the conduction-band bottom. (+2/+1) lies 1.70 eV above the valence-band top and 4.94 eV below the conduction-band bottom. (+1/−1) lies 5.49 eV above the valence-band top and 1.15 eV below the conduction-band bottom. It takes more than one electron at once (negative U), and there the charge 0 lies 0.28 eV higher.", "Counting from the valence-band top, the study from r²SCAN's energies, in the same gap, has (+3/+2) at 0.58 eV; (+2/+1) at 1.63 eV; (+1/−1) at 5.34 eV.", "At a charge of +1, it has 2 O at 1.96 Å. At a charge of +2, with one unpaired electron and 73% of the atoms' spin on one Cu, it has 2 O at 1.89 Å and 3 F at 2.30 Å. At a charge of +3, it has 4 O at 1.89 Å. At a charge of −1, it has 6 O at 2.41 to 2.57 Å, 2 F at 2.53 to 2.66 Å and 6 Y at 2.60 to 2.65 Å.", "The defect's own relaxation in HSE06 gained 0.04 eV at +3, 0.01 eV at +2, 0.01 eV at +1, 0.01 eV at 0 and 0.00 eV at −1.", "At a charge of +2 the defect can capture an electron from the conduction-band bottom, which frees 4.94 eV. The atoms then move, by 1.8 amu^½ Å in mass-weighted distance, and give 1.27 eV to phonons, so the emission peaks at 3.67 eV. Of that relaxation, 0.46 eV is the correction for the cell's size, mostly for the ions' polarisation beyond it. The motion and its forces are only those within the cell. By the forces that set off that motion, the phonons' mean energy is 58 meV, and so the Huang–Rhys factor is 22. That makes the band 0.64 eV wide at half its height in the cold, and 0.71 eV at 300 K. The two states' parabolas cross 2.6 eV up, which is the classical barrier to capture without light. Any error in HSE06's gap passes into these energies. Stiff modes rule the phonons' mean energy, so the Huang–Rhys factor is a lower bound. This isn't the light of a transition within Cu's own d or f shells, which wasn't calculated. This hybrid's light, as it's calculated here, wasn't checked against measurement.", "Where Cu has a partly filled d or f shell, its levels are less sure, since its starting structures and spins come from semilocal functionals, and a hybrid too can misplace such a shell.", "In the study in r²SCAN, the last hole at a charge of +3 is bound hardly more deeply, if at all, than one that traps itself in the perfect crystal, which gains 0.97 eV with its self-interaction avoided. So it may belong or pass to the host, and that charge may not be stable. HSE06 often makes so wide a gap too narrow, by a few tenths of an eV or, in the widest, by over 2 eV, so levels may lie further from one edge or both than is given, and one just inside the true gap may be missed."], "on DD-RSH-CAM": ["Our DFT code then relaxed the perfect cell and seven of the defect's structures in DD-RSH-CAM, on the same lattice. The perfect cell's atoms moved by up to 0.01 Å, which gained 0.02 eV, and the defect's structures were given the same moves beforehand. The valence-band top and the gap of 8.52 eV are DD-RSH-CAM's by our DFT code for the crystal's own cell, whose atoms were relaxed likewise, but on a k-mesh and with its symmetry kept. That hardly changed the gap. DD-RSH-CAM's share of exact exchange falls from 100% at short range to 31% at long range, which is the inverse of the crystal's electronic permittivity, and is half way between at 0.3 Å.", "At each structure's end our DFT code searched for a lower electronic state, with the net spin free. The atoms were held in that search, so it can miss a state that is lower only once they have moved. For the states that count it found none more than 0.03 eV lower.", "At a charge of +3 the defect was also relaxed from the structure and spin that it has in HSE06, which gave no clearly lower state that it holds tightly.", "With r²SCAN, VASP also relaxed the states that are stable or nearly so in a larger supercell, of 132 atoms whose images lie 12.8 Å apart, and corrected them likewise. That changed their energies by −0.10 eV at +3, +0.03 eV at +2, +0.02 eV at +1, −0.01 eV at 0 and −0.01 eV at −1. DD-RSH-CAM wasn't run in that cell, and its energies at those charges are given the same changes. A still larger cell might move a level by up to as much again, either way. Any other charge takes the change of the nearest one that was repeated.", "As the Fermi level rises through the gap, the defect's charge goes from +3 to +2, then +1, then −1. (+3/+2) lies 1.07 eV above the valence-band top and 7.45 eV below the conduction-band bottom. (+2/+1) lies 3.86 eV above the valence-band top and 4.67 eV below the conduction-band bottom. (+1/−1) lies 6.99 eV above the valence-band top and 1.54 eV below the conduction-band bottom. It takes more than one electron at once (negative U), and there the charge 0 lies 0.30 eV higher.", "Counting from the valence-band top, the study from r²SCAN's energies, in HSE06's gap of 6.6 eV, has (+3/+2) at 0.58 eV; (+2/+1) at 1.63 eV; (+1/−1) at 5.34 eV. That puts (+3/+2) 6.06 eV, (+2/+1) 5.01 eV and (+1/−1) 1.30 eV below HSE06's conduction-band bottom.", "At a charge of +1, it has 2 O at 2.03 Å and 6 F at 2.37 to 2.40 Å. At a charge of +2, with one unpaired electron and 89% of the atoms' spin on one Cu, it has 2 O at 1.89 Å and 3 F at 2.29 Å. At a charge of +3, with two unpaired electrons and 82% of the atoms' spin on one O and one Cu, it has 5 O at 1.97 to 2.40 Å. At a charge of −1, it has 6 O at 2.41 to 2.58 Å, 2 F at 2.54 to 2.66 Å and 6 Y at 2.60 to 2.65 Å.", "The defect's own relaxation in DD-RSH-CAM gained 0.95 eV at +3, 0.03 eV at +2, 0.05 eV at +1, 0.01 eV at 0 and 0.01 eV at −1.", "At a charge of +2 the defect can capture an electron from the conduction-band bottom, which frees 4.67 eV. The atoms then move, by 2.0 amu^½ Å in mass-weighted distance, and give 1.51 eV to phonons, so the emission peaks at 3.15 eV. Of that relaxation, 0.46 eV is the correction for the cell's size, mostly for the ions' polarisation beyond it. The motion and its forces are only those within the cell. By the forces that set off that motion, the phonons' mean energy is 60 meV, and so the Huang–Rhys factor is 25. That makes the band 0.71 eV wide at half its height in the cold, and 0.78 eV at 300 K. The two states' parabolas cross 1.6 eV up, which is the classical barrier to capture without light. Any error in DD-RSH-CAM's gap passes into these energies. Stiff modes rule the phonons' mean energy, so the Huang–Rhys factor is a lower bound. This isn't the light of a transition within Cu's own d or f shells, which wasn't calculated. This hybrid's light, as it's calculated here, wasn't checked against measurement.", "Where Cu has a partly filled d or f shell, its levels are less sure, since its starting structures and spins come from semilocal functionals, and a hybrid too can misplace such a shell.", "In the study in r²SCAN, the last hole at a charge of +3 is bound hardly more deeply, if at all, than one that traps itself in the perfect crystal, which gains 0.97 eV with its self-interaction avoided. So it may belong or pass to the host, and that charge may not be stable. In our tests on oxides of Zn, Cd or main-group metals, DD-RSH-CAM's gap was usually wider than the measured one, in nine of them by 0.7 eV on average. So this gap may be too wide, and levels may lie nearer one edge or both than is given.", "The search can miss holes that are trapped on separate anions, and the hybrid was given a further start for them only where its notes say so, on one choice of atoms. So a state with several holes may lie lower than any here, by some tenths of an eV or more, which would move or add levels on the valence band's side.", "No charge more positive than +3 was calculated, though it may reach one, so a level may be missing, and the formation energy too high."]}, "run_times": ["HSE06 single point, with a search for lower states, in our DFT code, 2 runs (66 to 67 atoms): 251 to 381 s each on 8 vCPUs (AMD EPYC, Intel Xeon).", "HSE06 relaxation, with a search for lower states, in our DFT code, 8 runs (66 to 67 atoms): 174 to 1,434 s each on 8 vCPUs (AMD EPYC, Intel Xeon).", "HSE06 band edges of the host in our DFT code (6 atoms): 12 s on 16 vCPUs (AMD EPYC).", "HSE06 relaxation of the host's own cell in our DFT code (6 atoms): 43 s on 8 vCPUs (AMD EPYC).", "HSE06 band edges of the host in our DFT code (6 atoms): 22 s on 8 vCPUs (AMD EPYC).", "DD-RSH-CAM single point, with a search for lower states, in our DFT code, 2 runs (66 to 67 atoms): 415 to 828 s each on 8 vCPUs (AMD EPYC, Intel Xeon).", "DD-RSH-CAM relaxation, with a search for lower states, in our DFT code, 8 runs (66 to 67 atoms): 368 to 14,357 s each on 8 vCPUs (AMD EPYC, Intel Xeon).", "DD-RSH-CAM band edges of the host in our DFT code (6 atoms): 27 s on 16 vCPUs (AMD EPYC).", "DD-RSH-CAM relaxation of the host's own cell in our DFT code (6 atoms): 59 s on 8 vCPUs (AMD EPYC).", "DD-RSH-CAM band edges of the host in our DFT code (6 atoms): 104 s on 8 vCPUs (Intel Xeon).", "HSE06 single point of a reference in our DFT code (1 atoms): 38 s on 8 vCPUs (AMD EPYC).", "r²SCAN single point, with a search for lower states, in our DFT code, 5 runs (66 to 67 atoms): 31 to 167 s each on 8 vCPUs (AMD EPYC, Intel Xeon).", "r²SCAN single point of a reference in our DFT code (1 atoms): 8 s on 8 vCPUs (Intel Xeon).", "G₀W₀ of the host in our DFT code (6 atoms): 42 s on 16 vCPUs (AMD EPYC).", "G₀W₀ of a doped supercell in our DFT code, 2 runs (67 atoms): 58 to 60 s each on 16 vCPUs (AMD EPYC)."]}